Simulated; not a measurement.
{"formula": "Bi(SO3)F", "space_group": "P2_1/m", "property": "Bader charges", "method": {"name": "r²SCAN, with Bader's analysis of the density", "program": "our DFT code", "known_error": "In our tests on over 100 crystals, our DFT code's and VASP's mean charges of an element differed by 0.01 e in the median, and by about 0.3 e at most, in perchlorates, where our DFT code's match a calculation with all the electrons."}, "notes": ["A Bader charge is not an oxidation state: in a salt it's usually smaller, and in an alloy it also counts how the atoms share the space.", "Our own script averages the atoms' charges, and gives any maximum of the density on a bond between two like atoms of a non-metal or metalloid to those atoms.", "The values leave out spin–orbit coupling.", "The remaining notes are on the crystal's structure and ground state.", "With spin–orbit coupling a gap in r²SCAN is usually too narrow, so it needn't be nearer the real one than the gap without."], "structure": {"cell": {"a": 4.555, "b": 7.05, "c": 6.488, "beta": 89.46}, "sites": [["Bi", "2e", 0.0908, 0.25, 0.1566], ["S", "2e", 0.8598, 0.25, 0.6674], ["O", "2e", 0.1033, 0.25, 0.5039], ["O", "4f", 0.0569, 0.5838, 0.1866], ["F", "2e", 0.6208, 0.25, 0.1953]], "relaxed_in": "r²SCAN", "starting_structure": "a calculated one, made by putting other elements into a structure from the Materials Project or the Crystallography Open Database and relaxing it with the learned potential PET-OMat"}, "values": {"mean_charges_e": {"Bi": 2.2, "S": 2.62, "O": -1.35, "F": -0.77}, "mean_basin_volumes_Å3": {"Bi": 18.5, "S": 14.5, "O": 16.3, "F": 17.6}}, "ground_state": {"method": "r²SCAN", "program": "our DFT code", "energy_above_hull_meV_per_atom": 105, "magnetic_order": "none"}, "notes_on_the_results": {"notes": ["The basins leave out 4% of the cell, where the density is under 0.001 electrons per bohr³.", "The remaining notes are on the crystal's structure and ground state.", "Without spin–orbit coupling, a wide gap in r²SCAN of an oxide of Bi is typically within about 10% of the measured edge of absorption."]}, "run_times": {"this_property": ["Our DFT code, r²SCAN single point with Bader charges (12 atoms, 200 k-points): 22 s on 4 vCPUs (AMD EPYC)."]}}